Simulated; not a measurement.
{"formula": "LaYbO3", "space_group": "Pnma", "property": "effective masses", "method": {"name": "r²SCAN without spin–orbit coupling or phonons, as the bare bands' conductivity masses, averaged over each edge's carriers at 300 K", "program": "The DFT code and BoltzTraP2 26.3.1", "known_error": "We have no test on magnets or on bands as narrow as its electrons', whose masses depend strongly on the functional, and whose real carriers often hop as small polarons."}, "notes": ["A carrier's mass is the harmonic mean over directions.", "The distance to the next band is the least at one k-point, among the states within 0.1 eV of the edge.", "A density-of-states mass is that of one band with both spins which would hold as many carriers.", "Spin–orbit coupling on its heavy atoms can change the masses markedly.", "The moments are held in their order, which a real crystal may have lost at 300 K. Another order, even of nearly the same energy, can halve or double a heavy mass.", "Coordinates of k are in the reciprocal axes of the conventional cell.", "The remaining notes are on the crystal's structure and ground state.", "r²SCAN binds trivalent Yb too weakly, by about 0.6 eV for each Yb atom beyond its usual error, and divalent YbCl₂ by 0.4, in our tests against measurement. It also puts Yb's filled 4f levels too high, which narrows the gap of a compound of divalent Yb or closes it.", "Beside the open 4f shell of trivalent Ce, Eu or Yb, the gap in r²SCAN usually opens at the 4f levels, and was 4 to 8 times too narrow in our tests on five oxides.", "With spin–orbit coupling a gap in r²SCAN is usually too narrow, so it needn't be nearer the real one than the gap without.", "r²SCAN can choose the wrong magnetic order, or give one to a crystal that really has none."], "caution": "Some of these results are doubtful; see the notes after them.", "values": {"electron_mass_mₑ": 25, "electron_masses_by_direction_mₑ": {"along c": 22, "along a": 24, "along b": 30}, "electron_density_of_states_mass_mₑ": 19, "effective_density_of_conduction_states_at_300_K_per_cm3": 2.1e+21, "conduction_bottom_at": "near k = (0, 0, 0.24)", "distance_to_the_next_conduction_band_of_its_spin_eV": 0.0, "distance_to_the_conduction_bottom_of_the_other_spin_eV": 3.3, "hole_mass_mₑ": 2.3, "hole_masses_by_direction_mₑ": {"along b": 1.5, "along a": 2.7, "along c": 3.9}, "hole_density_of_states_mass_mₑ": 1.4, "effective_density_of_valence_states_at_300_K_per_cm3": 4.1e+19, "valence_top_at": "Γ", "distance_to_the_next_valence_band_of_its_spin_eV": 0.09, "distance_to_the_valence_top_of_the_other_spin_eV": 0.55}, "structure": {"cell": {"a": 6.015, "b": 8.406, "c": 5.835}, "sites": [["La", "4c", 0.0491, 0.25, 0.4845], ["Yb", "4a", 0, 0, 0], ["O", "4c", 0.4452, 0.25, 0.6225], ["O", "8d", 0.1975, 0.5658, 0.6966]], "relaxed_in": "r²SCAN", "starting_structure": "a calculated one from the Materials Project"}, "ground_state": {"method": "r²SCAN", "program": "dft", "energy_above_hull_meV_per_atom": 0, "magnetic_order": "ferromagnetic", "kind_of_order_is_decided_in_this_method": false}, "notes_on_the_results": {"notes": ["The conduction band comes within 0.02 eV of its bottom at Γ too.", "The gap of these bands, 0.71 eV, is well under HSE06's, 4.99, so their edges may be other states than the real ones, or have other shapes.", "The remaining notes are on the crystal's structure and ground state.", "The crystal's relaxation began in space group Pna2_1 with 20 atoms in the primitive cell, and ended within 0.03 Å of the higher symmetry of space group Pnma.", "The magnetic order is undecided, since the lowest states are too close to rank with confidence.", "The gap depends on the order: in r²SCAN and on the same k-points, another state, with opposed spins and no net moment, has a gap that is 0.10 eV wider."]}, "run_times": {"this_property": ["r²SCAN single point with band energies, 6 runs (20 atoms, 144 k-points, spin-polarised): from 3.2 min (bands at 1 k-point) to 6.0 min (bands at 320 k-points) on 16 vCPUs (AMD EPYC), summing to 27 min.", "BoltzTraP2, band interpolation and Boltzmann transport (20 atoms, 12 bands, 355 irreducible k-points): 7 s on 4 vCPUs (AMD EPYC).", "Together these used 7.2 vCPU-hours."]}}